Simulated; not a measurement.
{"formula": "AgCoO2", "space_group": "P6_3/mmc", "property": "large polarons", "method": {"name": "r²SCAN+U (U = 2.3 eV on Co), by Fröhlich's model and Feynman's solution of it, from the band masses, the Born charges and the vibrations at Γ", "program": "dft", "known_error": "In our tests on six simple semiconductors and halides, the electrons' coupling lay within 20% of the value that follows from measurements in five (listed by Devreese, arXiv:cond-mat/0004497) and was half of it in CuCl (whose measured phonon we took from memory), and holes, edges of d or f bands and compounds of Pb, Bi or Po weren't tested."}, "notes": ["Masses are in electron masses, at the polar phonons' energy from each band edge, and α is the Fröhlich coupling. The model leaves out short-range forces, which can trap a carrier whatever its α.", "Here k is in the reciprocal vectors of the cell that is given.", "The remaining notes are on the crystal's structure and ground state.", "r²SCAN+U puts Cu's and Ag's filled d levels too high, so such a compound's gap is typically 0.8 to 1.5 eV too narrow, and can close."], "values": {"electron_frohlich_coupling": 0.359, "electron_polaron_binding_meV": 18, "electron_polaron_mass_m_e": 0.73, "hole_frohlich_coupling": 0.883, "hole_polaron_binding_meV": 45, "hole_polaron_mass_m_e": 4.6, "mean_longitudinal_polar_phonon_meV": 51}, "structure": {"cell": {"a": 2.867, "c": 12.254}, "sites": [["Ag", "2c", "1/3", "2/3", 0.25], ["Co", "2a", 0, 0, 0], ["O", "4f", "1/3", "2/3", 0.0784]], "relaxed_in": "r²SCAN+U (U = 2.3 eV on Co)", "starting_structure": "a calculated one from the Materials Project"}, "ground_state": {"method": "r²SCAN+U", "program": "dft", "energy_above_hull_meV_per_atom": 0, "magnetic_order": "none"}, "notes_on_the_results": {"notes": ["ε∞ is 8.47 and ε₀ is 10.7, and 1/ε∞ − 1/ε₀, as a mean over directions, is 0.0241. The longitudinal polar modes that screen most lie between 11 and 87 meV. One mean stands for them only roughly.", "Electrons, at a point near k = (0.31, 0, 0): the conductivity mass is 0.69, and α uses ⟨√m⟩² = 0.70. Summed over the polar modes, α is 0.36, and with a mean phonon of 51 meV the length √(ħ/2mω) is 10.4 Å. The polaron is bound by 18.2 meV, and its mass is 0.73.", "Holes, at a point near k = (0.38, 0.19, 0): the conductivity mass is 3.8, and α uses ⟨√m⟩² = 4.2. Summed over the polar modes, α is 0.88, and with a mean phonon of 51 meV the length √(ħ/2mω) is 4.2 Å. The polaron is bound by 45.1 meV, and its mass is 4.6. With the band's anisotropy, the coupling adds to the polaron's mass, to first order, as α = 1.04 would in a round band. By direction and band, the masses run from about 2.2 to 18 or more, so one mass stands for them only roughly. So heavy a carrier, with so short a length, may really be a small polaron, which this model doesn't describe.", "Each band within 0.12 eV of an edge is calculated out to 0.4 Å⁻¹ from it, and interpolated smoothly between the calculated directions. The conductivity mass is from the carriers' mean squared speed in those bands, by Boltzmann's weights. Their kT is set to two fifths of the phonons' energy, so that a parabolic band's current would be carried at that energy.", "For the coupling and the range of masses, a band is taken as a parabola in each direction, which understates α and the polaron's mass where it flattens further out. Where it doesn't reach the phonons' energy, the parabola is fitted where it comes nearest to that, and is rough. In the coupling, a split-off band counts by its Boltzmann factor at 300 K, or is left out if it's over 0.04 eV away and flat in some direction. A polaron's mass is the conductivity mass times the factor that Feynman's whole solution gives for the ellipsoid that best fits its band."]}, "run_times": {"this_property": ["r²SCAN+U DFPT Γ-point phonons, permittivity and Born charges with their ground state (8 atoms, 300 k-points, 400-point k-mesh for the field's response in a reduced basis): 97 s on 16 vCPUs (AMD EPYC).", "r²SCAN+U single point with band energies, 5 runs (8 atoms, 507 k-points): from 7 s (bands at 92 k-points) to 38 s (bands at 197 k-points) on 4 vCPUs, summing to 74 s.", "Together these used 31 vCPU-minutes."]}}